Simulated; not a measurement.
{"series": "On oxides, a metal atom takes 1 CF₃COO", "what_changes": "the surface", "about": "These values are gathered from the members' own records, and the series may have further members that aren't given here. A pair of members is compared in the methods that have both. The methods disagree on it if two put it in opposite orders, each by more than any stated margin, and it's otherwise too close to tell if one is within that margin. Signs are counted likewise. A percentage is null where the mean size is within the margin. Agreement between methods doesn't show that they're right.", "quantities": [{"quantity": "the energy to take up the last ligand from its acid, in eV", "methods_and_checks": ["A model of a step in thermal atomic layer etching. Materials and reagents are varied systematically, so this pair needn't be a known or workable etch. Each value is the energy of its equation's right side less the left, so a large positive one is a very unfavourable step. What isn't in square brackets is a gas. Each gas is the one written molecule, though some would condense or form dimers, as those of Al and Ga do strongly. Plane-wave PAW DFT, with no zero-point terms. Learned potentials proposed the structures, r²SCAN+rVV10 converged them, and any other method is a single point on those. RPBE has no dispersion term, so can put a state that dispersion binds, as it does a large adsorbed molecule, far too high. This sort missed our check against whether acetylacetone etches oxide powders continuously, a little or not at all, which tests only an order. Over 9 cases, the energy of an atom's whole removal from one flat face in r²SCAN+rVV10 put 7 of 20 like pairs (35%) in the measured order, where the mark was 75% and chance gives 50%. So these energies alone don't tell which oxides an acid etches. No other acid was tested. Split afterwards, 4 of 6 pairs of one valence were right, but only 3 of the other 14. The likely reason is that these energies lack the entropy of the gas that is used up, and so favour a metal that takes more ligands. With two or more ligands on the atom, one search alone can miss a far lower form. "], "members": [{"member": "amorphous SiO₂ with 1.4 free OH per nm²", "note": "[surface] + CF₃COOH → [Si with 1 CF₃COO, 1 H]. By a learned potential, the surface with 1 CF₃COO on its Si atom and 1 H on its O atoms is metastable by about 0.2 eV. The reacting Si is in a strained three-membered ring, so it's probably more reactive than most of a silica surface. The whole face can rebuild to a lower form. Its own record lists a doubt.", "r²SCAN+rVV10": -1.86, "HSE06-D3(BJ)": -1.83, "rev-vdW-DF2": -1.55, "RPBE": -0.74, "ωB97M-V": -1.77}, {"member": "bare CoO(100)", "note": "[surface] + CF₃COOH → [Co with 1 CF₃COO, 1 H]. HSE06-D3(BJ) and rev-vdW-DF2 are less sure here.", "r²SCAN+rVV10": -1.85, "HSE06-D3(BJ)": -1.66, "rev-vdW-DF2": -1.46, "RPBE": -0.27}, {"member": "bare Cu₂O(111)", "note": "[surface] + CF₃COOH → [Cu with 1 CF₃COO, 1 H]. Its own record lists a doubt.", "r²SCAN+rVV10": -1.68, "HSE06-D3(BJ)": -1.84, "rev-vdW-DF2": -1.48, "RPBE": -0.87}, {"member": "bare MgO(100)", "note": "[surface] + CF₃COOH → [Mg with 1 CF₃COO, 1 H].", "r²SCAN+rVV10": -2.06, "HSE06-D3(BJ)": -1.97, "rev-vdW-DF2": -1.66, "RPBE": -0.7, "ωB97M-V": -2.0}, {"member": "bare amorphous Al₂O₃", "note": "[surface] + CF₃COOH → [Al with 1 CF₃COO, 1 H]. Its own record lists a doubt.", "r²SCAN+rVV10": -2.89, "HSE06-D3(BJ)": -2.8, "rev-vdW-DF2": -2.56, "RPBE": -1.79, "ωB97M-V": -2.84}, {"member": "bare amorphous HfO₂", "note": "[surface] + CF₃COOH → [Hf with 1 CF₃COO, 1 H]. Its own record lists a doubt.", "r²SCAN+rVV10": -3.2, "HSE06-D3(BJ)": -3.0, "rev-vdW-DF2": -2.72, "ωB97M-V": -3.33}, {"member": "bare anatase TiO₂(101)", "note": "[surface] + CF₃COOH → [Ti with 1 CF₃COO, 1 H].", "r²SCAN+rVV10": -1.54, "HSE06-D3(BJ)": -1.41, "rev-vdW-DF2": -1.23, "RPBE": -0.29, "ωB97M-V": -1.5}, {"member": "bare bixbyite In₂O₃(111)", "note": "[surface] + CF₃COOH → [In with 1 CF₃COO, 1 H]. By a learned potential, the surface with 1 CF₃COO on its In atom and 1 H on its O atoms is metastable by about 0.4 eV.", "r²SCAN+rVV10": -2.49, "HSE06-D3(BJ)": -2.4, "rev-vdW-DF2": -2.0, "RPBE": -1.19, "ωB97M-V": -2.54}, {"member": "bare bixbyite Sc₂O₃(111)", "note": "[surface] + CF₃COOH → [Sc with 1 CF₃COO, 1 H]. By a learned potential, the surface with 1 CF₃COO on its Sc atom and 1 H on its O atoms is metastable by about 0.6 eV.", "r²SCAN+rVV10": -2.63, "HSE06-D3(BJ)": -2.67, "rev-vdW-DF2": -2.3, "RPBE": -1.53, "ωB97M-V": -2.74}, {"member": "bare bixbyite Y₂O₃(111)", "note": "[surface] + CF₃COOH → [Y with 1 CF₃COO, 1 H]. By a learned potential, the surface with 1 CF₃COO on its Y atom and 1 H on its O atoms is metastable by about 0.7 eV.", "r²SCAN+rVV10": -3.09, "HSE06-D3(BJ)": -3.06, "rev-vdW-DF2": -2.76, "RPBE": -2.0, "ωB97M-V": -3.21}, {"member": "bare monoclinic HfO₂(-111)", "note": "[surface] + CF₃COOH → [Hf with 1 CF₃COO, 1 H].", "r²SCAN+rVV10": -3.07, "HSE06-D3(BJ)": -2.98, "rev-vdW-DF2": -2.66, "RPBE": -1.67, "ωB97M-V": -3.15}, {"member": "bare monoclinic ZrO₂(-111)", "note": "[surface] + CF₃COOH → [Zr with 1 CF₃COO, 1 H].", "r²SCAN+rVV10": -2.89, "HSE06-D3(BJ)": -2.85, "rev-vdW-DF2": -2.54, "RPBE": -1.55, "ωB97M-V": -3.01}, {"member": "bare rutile SnO₂(110)", "note": "[surface] + CF₃COOH → [Sn with 1 CF₃COO, 1 H]. Its own record lists a doubt.", "r²SCAN+rVV10": -3.15, "HSE06-D3(BJ)": -3.02, "rev-vdW-DF2": -2.6, "RPBE": -1.61, "ωB97M-V": -3.26}, {"member": "bare rutile TiO₂(110)", "note": "[surface] + CF₃COOH → [Ti with 1 CF₃COO, 1 H]. Its own record lists a doubt.", "r²SCAN+rVV10": -2.3, "HSE06-D3(BJ)": -2.25, "rev-vdW-DF2": -1.95, "RPBE": -0.8, "ωB97M-V": -2.35}, {"member": "bare wurtzite ZnO(10-10)", "note": "[surface] + CF₃COOH → [Zn with 1 CF₃COO, 1 H].", "r²SCAN+rVV10": -2.52, "HSE06-D3(BJ)": -2.48, "rev-vdW-DF2": -2.2, "RPBE": -1.63, "ωB97M-V": -2.56}, {"member": "bare α-Al₂O₃(0001)", "note": "[surface] + CF₃COOH → [Al with 1 CF₃COO, 1 H].", "r²SCAN+rVV10": -2.65, "HSE06-D3(BJ)": -2.5, "rev-vdW-DF2": -2.33, "RPBE": -1.42, "ωB97M-V": -2.53}, {"member": "bare β-Ga₂O₃(010)", "note": "[surface] + CF₃COOH → [Ga with 1 CF₃COO, 1 H]. The whole face can rebuild to a lower form.", "r²SCAN+rVV10": -3.57, "HSE06-D3(BJ)": -3.49, "rev-vdW-DF2": -3.08, "RPBE": -2.26, "ωB97M-V": -3.52}]}]}